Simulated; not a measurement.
{"series": "CH2CCH* + O* → CHCCH* + OH*, on the clean faces of conductors", "what_changes": "the face", "about": "These values are gathered from the members' own records, and the series may have further members that aren't given here. A pair of members is compared in the methods that have both. The methods disagree on it if two put it in opposite orders, each by more than any stated margin, and it's otherwise too close to tell if one is within that margin. Signs are counted likewise. A percentage is null where the mean size is within the margin. Agreement between methods doesn't show that they're right.", "quantities": [{"quantity": "the reaction's energy, in eV", "methods_and_checks": ["Plane-wave PAW DFT. rev-vdW-DF2 made the structures and vibrations, from starts that learned potentials proposed, and r²SCAN+rVV10, optB88-vdW and RPBE are single points on those structures. optB88-vdW is close kin to rev-vdW-DF2, so their agreement shows little, and RPBE has no dispersion, so it binds large fragments too weakly. A star marks what is adsorbed. Each fragment is alone in its cell on a clean face, where a film that grows is crowded and rough. Energies are electronic, with no zero-point energy unless they say so. Against 9 binding energies of H, O and small molecules on Ru, Rh and Ir, derived from measurements, the mean absolute error was 0.33 eV (29% of the mean size) in rev-vdW-DF2, 0.49 (43%) in r²SCAN+rVV10, 0.33 (29%) in optB88-vdW and 0.29 (25%) in RPBE. In rev-vdW-DF2, all of them were too strong. RPBE's error is mostly that of NH₃ and two alkanes, which it binds too weakly or not at all. In rev-vdW-DF2, 7 differences between them of over 0.2 eV (0.61 on average) were 25% off, and 100% had the right sign. So rev-vdW-DF2 missed our pass mark (0.2 eV and 25%, with differences under 50% off and 85% right in sign). Trends between faces are barely tested. No measured case had a halogen, a precursor or a large ligand, or was on Mo or a compound."], "members": [{"member": "Ir(100)", "rev-vdW-DF2": 0.31, "r²SCAN+rVV10": 0.23, "optB88-vdW": 0.38, "RPBE": 0.35}, {"member": "Mo(110)", "rev-vdW-DF2": 0.79, "r²SCAN+rVV10": 0.75, "optB88-vdW": 0.87, "RPBE": 0.94}, {"member": "Mo(321)", "rev-vdW-DF2": 0.38, "r²SCAN+rVV10": 0.33, "optB88-vdW": 0.39, "RPBE": 0.25}, {"member": "Rh(100)", "rev-vdW-DF2": 0.18, "r²SCAN+rVV10": 0.16, "optB88-vdW": 0.23, "RPBE": 0.15}, {"member": "Ru(10-11)", "rev-vdW-DF2": 0.18, "r²SCAN+rVV10": 0.11, "optB88-vdW": 0.23, "RPBE": 0.24}, {"member": "W(110)", "rev-vdW-DF2": 1.08, "r²SCAN+rVV10": 1.03, "optB88-vdW": 1.18, "RPBE": 1.21}], "agreement": {"margin": 0.05, "all methods but RPBE": {"on_each_member's_sign": {"agree": 6, "disagree": 0}, "on_each_pair's_order": {"agree": 13, "disagree": 0, "too_close_to_tell": 2}}, "all methods": {"on_each_member's_sign": {"agree": 6, "disagree": 0}, "on_each_pair's_order": {"agree": 12, "disagree": 1, "too_close_to_tell": 2}}, "r²SCAN+rVV10 against rev-vdW-DF2": {"on_each_member's_sign": {"agree": 6, "disagree": 0}, "on_each_pair's_order": {"agree": 14, "disagree": 0, "too_close_to_tell": 1}, "mean_difference": -0.0517, "mean_absolute_difference_as_percent_of_the_mean_size": 10.6, "mean_absolute_difference_in_changes_between_members_as_percent_of_their_mean_size": 6.1}, "optB88-vdW against rev-vdW-DF2": {"on_each_member's_sign": {"agree": 6, "disagree": 0}, "on_each_pair's_order": {"agree": 13, "disagree": 0, "too_close_to_tell": 2}, "mean_difference": 0.06, "mean_absolute_difference_as_percent_of_the_mean_size": 12.3, "mean_absolute_difference_in_changes_between_members_as_percent_of_their_mean_size": 8.7}, "RPBE against rev-vdW-DF2": {"on_each_member's_sign": {"agree": 6, "disagree": 0}, "on_each_pair's_order": {"agree": 12, "disagree": 1, "too_close_to_tell": 2}, "mean_difference": 0.0367, "mean_absolute_difference_as_percent_of_the_mean_size": 18.5, "mean_absolute_difference_in_changes_between_members_as_percent_of_their_mean_size": 29.7}}}, {"quantity": "the barrier, as the rise from the reactants to the highest of them, the top and the products, in eV", "methods_and_checks": ["Plane-wave PAW DFT. rev-vdW-DF2 made the structures and vibrations, from starts that learned potentials proposed, and r²SCAN+rVV10, optB88-vdW and RPBE are single points on those structures. optB88-vdW is close kin to rev-vdW-DF2, so their agreement shows little, and RPBE has no dispersion, so it binds large fragments too weakly. A star marks what is adsorbed. Each fragment is alone in its cell on a clean face, where a film that grows is crowded and rough. Energies are electronic, with no zero-point energy unless they say so. Against 15 barriers of small molecules on Ru, Rh, Ir and NiAl, derived from measurements (three are those of functionals that match molecular beams, one of them RPBE), the mean absolute error was 0.41 eV (46% of the mean size) in rev-vdW-DF2, 0.50 (55%) in r²SCAN+rVV10, 0.35 (39%) in optB88-vdW and 0.16 (18%) in RPBE. On average rev-vdW-DF2 put the 7 from the gas 0.56 eV (77%) too low, the 5 splittings on the surface 0.29 eV (31%) too low and the 3 recombinations 0.28 eV (22%) too high. In rev-vdW-DF2, 29 differences between them of over 0.2 eV (0.87 on average) were 58% off, and 86% had the right sign. So rev-vdW-DF2 missed our pass mark (0.2 eV and 25%, with differences under 50% off and 85% right in sign). RPBE met it. Trends between faces are barely tested. No measured case had a halogen, a precursor or a large ligand, or was on Mo or a silicide."], "members": [{"member": "Ir(100)", "rev-vdW-DF2": 0.95, "r²SCAN+rVV10": 0.98, "optB88-vdW": 1.01, "RPBE": 1.04}, {"member": "Mo(110)", "rev-vdW-DF2": 1.54, "r²SCAN+rVV10": 1.55, "optB88-vdW": 1.67, "RPBE": 1.72}, {"member": "Mo(321)", "rev-vdW-DF2": 1.54, "r²SCAN+rVV10": 1.61, "optB88-vdW": 1.63, "RPBE": 1.57}, {"member": "Rh(100)", "rev-vdW-DF2": 1.05, "r²SCAN+rVV10": 1.14, "optB88-vdW": 1.08, "RPBE": 1.06}, {"member": "Ru(10-11)", "rev-vdW-DF2": 1.46, "r²SCAN+rVV10": 1.53, "optB88-vdW": 1.49, "RPBE": 1.46}, {"member": "W(110)", "rev-vdW-DF2": 1.8, "r²SCAN+rVV10": 1.94, "optB88-vdW": 1.83, "RPBE": 1.86}], "agreement": {"margin": 0.05, "all methods but RPBE": {"on_each_member's_sign": {"agree": 6, "disagree": 0}, "on_each_pair's_order": {"agree": 13, "disagree": 0, "too_close_to_tell": 2}}, "all methods": {"on_each_member's_sign": {"agree": 6, "disagree": 0}, "on_each_pair's_order": {"agree": 12, "disagree": 1, "too_close_to_tell": 2}}, "r²SCAN+rVV10 against rev-vdW-DF2": {"on_each_member's_sign": {"agree": 6, "disagree": 0}, "on_each_pair's_order": {"agree": 13, "disagree": 0, "too_close_to_tell": 2}, "mean_difference": 0.0683, "mean_absolute_difference_as_percent_of_the_mean_size": 4.9, "mean_absolute_difference_in_changes_between_members_as_percent_of_their_mean_size": 14.3}, "optB88-vdW against rev-vdW-DF2": {"on_each_member's_sign": {"agree": 6, "disagree": 0}, "on_each_pair's_order": {"agree": 14, "disagree": 0, "too_close_to_tell": 1}, "mean_difference": 0.0617, "mean_absolute_difference_as_percent_of_the_mean_size": 4.4, "mean_absolute_difference_in_changes_between_members_as_percent_of_their_mean_size": 12.2}, "RPBE against rev-vdW-DF2": {"on_each_member's_sign": {"agree": 6, "disagree": 0}, "on_each_pair's_order": {"agree": 13, "disagree": 0, "too_close_to_tell": 2}, "mean_difference": 0.0617, "mean_absolute_difference_as_percent_of_the_mean_size": 4.4, "mean_absolute_difference_in_changes_between_members_as_percent_of_their_mean_size": 20.2}}}]}